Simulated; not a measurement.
{"material": "amorphous Nb₆₆Ti₂₁Ta₁₃ oxide", "family": "optical oxide films and glasses", "design": {"base": "Nb", "second": "Ti", "second_percent": 21, "third": "Ta", "third_percent": 13, "fourth": null, "fourth_percent": 0}, "nominal_atomic_percent": {"Nb": 19.44, "O": 70.54, "Ta": 3.83, "Ti": 6.19}, "method": "One cell of this glass, which learned potentials quenched from the melt and DFT then relaxed. One cell's values scatter about the glass's. Springs kept the hot anions from pairing. So fast a quench leaves more disorder than a real glass has, and the composition may really crystallise or unmix. VASP then calculated the cells in r²SCAN+rVV10 at one k-point, without spin. A cell counts as relaxed if no force is over 0.15 eV/Å. A learned potential proposes how the ions follow a strain or a field, and directions in which it slides are pinned. That can leave one cell's modulus a fifth too high. The moduli are Voigt's averages, an upper bound. Neighbours are counted within 1.32 times the cation's usual distance to its three nearest anions, and their means are over the cations. The mean bond length averages each kind of bond's median. The formation energy is from the elements' crystals and molecules, whose runs had their own cutoff and k-meshes, with no correction. The electrons' responses are plain r²SCAN's. The spectrum is of independent electrons on a finer mesh, with the empty bands raised by HSE06's shift. Tauc's line is fitted where α is 30,000 to 200,000 per cm, and no gap is given where it ends well below the cells' lowest transitions. The index is at 633 nm, from ε∞ in a finite field, with that spectrum's dispersion.", "check_against_measurements": {"summary": "Against measurements on dense films and bulk glasses of oxides and oxynitrides, this method's mean error, and its root-mean-square error in a change, were: density 1% low and 5% (45 cases); Young's modulus 18% low and 21% (29 cases); index 1% high and 3% (34 cases); dielectric constant κ 3% low and 37% (76 cases); Tauc gap 13% low and 23% (31 cases, and 1 with no value). Over amorphous materials of all sorts, they were 1% high and 2% for 50 bond lengths, and 1% high and 13% for 53 coordination numbers. No formation energy or thermal conductivity was compared.", "properties": {"density": {"bar": "met", "least_change_taken_as_resolved": "12%"}, "Young's modulus": {"bar": "missed, with an error in a change of 21% (23% among films), against a bar of 11% and 64% for predicting no change", "least_change_taken_as_resolved": "26%"}, "refractive index": {"bar": "missed, with an error in a change of 4.1% among films, against a bar of 3.5% and 19% for predicting no change", "least_change_taken_as_resolved": "7%"}, "dielectric constant κ": {"bar": "missed, with an error in a change of 37% (45% among films), against a bar of 15% and 90% for predicting no change", "least_change_taken_as_resolved": "57%"}, "Tauc gap": {"bar": "missed, with an error in a change of 23%, against a bar of 9% and 39% for predicting no change", "least_change_taken_as_resolved": "26%"}, "mean bond length": {"bar": "missed, with an error in a change of 2.7% among films, against a bar of 2% and 22% for predicting no change", "least_change_taken_as_resolved": "4%"}, "mean coordination number": {"bar": "missed, with an error in a change of 13% (15% among films), against a bar of 10% and 69% for predicting no change", "least_change_taken_as_resolved": "17%"}}}, "atoms_in_the_cell": {"Nb": 20, "O": 72, "Ta": 4, "Ti": 6}, "density_g_per_cm3": 4.878, "youngs_modulus_gpa": 93.961, "mean_coordination": 5.6, "mean_bond_length_angstrom": 1.946, "formation_energy_ev_per_atom": -2.955, "bulk_modulus_gpa": 73.935, "shear_modulus_gpa": 36.47, "failures": [], "structure_from_the_learned_potential": {"cubic_cell_side_angstrom": 11.128, "positions_angstrom": {"Nb": [[2.993, 7.449, 2.207], [1.91, 5.01, 10.797], [3.716, 0.096, 8.531], [3.625, 7.65, 9.203], [9.112, 8.262, 8.977], [5.319, 5.258, 2.006], [10.028, 7.333, 6.319], [8.892, 5.016, 3.59], [2.555, 6.761, 5.79], [10.23, 4.734, 9.021], [4.803, 10.044, 0.797], [10.558, 7.08, 0.924], [7.906, 1.69, 5.035], [6.708, 7.023, 10.459], [10.004, 10.863, 7.375], [7.625, 2.948, 9.742], [10.592, 10.462, 2.666], [6.088, 6.975, 4.681], [0.613, 2.841, 2.299], [7.134, 0.858, 1.602]], "O": [[10.389, 6.429, 8.232], [2.171, 4.956, 5.56], [4.964, 6.986, 2.925], [3.082, 6.835, 7.636], [9.926, 8.667, 1.997], [1.482, 4.323, 1.338], [4.482, 6.486, 5.394], [10.482, 8.914, 7.774], [7.312, 2.256, 0.408], [9.257, 3.736, 10.334], [6.804, 0.106, 4.818], [6.186, 8.58, 5.697], [6.946, 5.382, 3.164], [7.413, 7.884, 0.927], [9.068, 10.275, 9.178], [3.582, 5.908, 1.21], [8.403, 7.466, 7.328], [0.357, 2.12, 0.446], [2.864, 8.847, 5.565], [10.855, 1.191, 2.832], [1.943, 2.897, 3.665], [0.95, 3.925, 9.49], [3.518, 9.255, 2.06], [2.786, 3.275, 7.579], [8.282, 6.401, 9.819], [2.362, 6.992, 3.805], [5.446, 10.473, 8.325], [9.382, 0.948, 5.848], [8.312, 3.674, 4.901], [8.592, 10.856, 1.271], [8.042, 10.238, 7.006], [6.227, 5.455, 0.437], [3.036, 9.381, 8.899], [2.474, 1.649, 1.608], [0.777, 7.266, 6.122], [1.197, 7.375, 1.47], [7.088, 5.818, 5.709], [3.053, 0.33, 4.03], [9.392, 6.012, 1.961], [7.694, 1.853, 3.064], [6.022, 3.776, 9.666], [1.908, 1.059, 9.321], [4.55, 1.758, 8.856], [6.333, 10.039, 2.096], [4.825, 8.467, 10.944], [1.2, 2.087, 6.171], [10.683, 1.149, 8.313], [5.364, 4.324, 7.244], [11.061, 5.711, 10.744], [7.235, 8.706, 9.497], [8.208, 4.167, 8.07], [10.268, 3.82, 2.992], [4.137, 2.593, 4.869], [10.744, 3.694, 7.559], [6.808, 2.33, 6.352], [9.57, 8.84, 5.394], [7.611, 1.307, 8.898], [0.506, 10.599, 6.395], [3.43, 4.262, 10.065], [3.13, 0.191, 6.806], [7.55, 8.153, 3.712], [6.289, 10.934, 10.847], [2.35, 6.855, 10.261], [5.312, 6.736, 9.174], [8.922, 10.354, 3.642], [10.134, 8.142, 10.583], [5.083, 0.981, 2.072], [4.637, 3.614, 2.414], [0.617, 10.553, 0.899], [3.502, 11.035, 10.965], [0.791, 9.946, 3.813], [9.716, 6.072, 4.834]], "Ta": [[3.751, 1.867, 3.128], [1.618, 0.772, 0.116], [7.72, 9.639, 5.233], [2.064, 10.442, 5.33]], "Ti": [[2.586, 3.186, 5.68], [4.422, 3.541, 8.623], [0.95, 2.439, 7.949], [7.065, 4.182, 6.647], [7.985, 9.067, 2.127], [7.076, 10.65, 9.178]]}}, "structure_relaxed_by_dft": {"cubic_cell_side_angstrom": 11.103, "positions_angstrom": {"Nb": [[3.02, 7.439, 2.198], [1.893, 5.007, 10.777], [3.724, 0.099, 8.525], [3.617, 7.638, 9.206], [9.124, 8.232, 8.976], [5.311, 5.225, 1.985], [10.021, 7.382, 6.305], [8.87, 5.024, 3.591], [2.566, 6.745, 5.797], [10.182, 4.743, 9.006], [4.823, 10.041, 0.754], [10.538, 7.055, 0.938], [7.897, 1.708, 4.997], [6.703, 6.986, 10.403], [9.974, 10.802, 7.33], [7.589, 2.946, 9.732], [10.599, 10.417, 2.683], [6.085, 6.974, 4.677], [0.606, 2.823, 2.295], [7.098, 0.837, 1.6]], "O": [[10.39, 6.415, 8.158], [2.166, 4.942, 5.551], [4.97, 6.968, 2.909], [3.042, 6.79, 7.649], [9.91, 8.622, 2.006], [1.459, 4.314, 1.341], [4.475, 6.465, 5.384], [10.516, 8.883, 7.81], [7.236, 2.225, 0.385], [9.23, 3.711, 10.319], [6.747, 0.135, 4.799], [6.152, 8.589, 5.682], [6.932, 5.377, 3.183], [7.396, 7.851, 0.908], [9.069, 10.253, 9.157], [3.589, 5.859, 1.211], [8.391, 7.488, 7.312], [0.316, 2.102, 0.459], [2.911, 8.829, 5.622], [10.839, 1.173, 2.851], [1.976, 2.871, 3.652], [0.931, 3.927, 9.472], [3.518, 9.232, 2.032], [2.768, 3.251, 7.566], [8.308, 6.364, 9.79], [2.396, 7.032, 3.812], [5.421, 10.431, 8.274], [9.336, 0.86, 5.776], [8.334, 3.674, 4.91], [8.553, 10.799, 1.254], [7.93, 10.252, 7.065], [6.256, 5.43, 0.436], [3.022, 9.36, 8.884], [2.456, 1.645, 1.588], [0.778, 7.302, 6.067], [1.2, 7.286, 1.478], [7.079, 5.824, 5.717], [3.071, 0.303, 4.008], [9.359, 5.967, 1.947], [7.665, 1.88, 3.039], [6.01, 3.819, 9.611], [1.862, 1.068, 9.292], [4.527, 1.763, 8.907], [6.308, 9.993, 2.097], [4.809, 8.412, 10.913], [1.179, 2.085, 6.14], [10.613, 1.136, 8.242], [5.323, 4.314, 7.202], [11.01, 5.706, 10.704], [7.235, 8.684, 9.488], [8.174, 4.176, 8.056], [10.276, 3.819, 3.02], [4.149, 2.577, 4.858], [10.7, 3.68, 7.547], [6.797, 2.326, 6.328], [9.564, 8.991, 5.501], [7.56, 1.312, 8.867], [0.551, 10.579, 6.409], [3.419, 4.26, 10.055], [3.144, 0.251, 6.795], [7.554, 8.156, 3.738], [6.27, 10.868, 10.793], [2.33, 6.859, 10.264], [5.314, 6.716, 9.115], [8.877, 10.322, 3.614], [10.144, 8.145, 10.573], [5.051, 0.925, 2.01], [4.679, 3.558, 2.399], [0.599, 10.508, 0.921], [3.474, 11.008, 10.914], [0.802, 9.898, 3.841], [9.657, 6.162, 4.789]], "Ta": [[3.743, 1.853, 3.114], [1.594, 0.754, 0.106], [7.68, 9.666, 5.232], [2.102, 10.419, 5.351]], "Ti": [[2.59, 3.166, 5.67], [4.396, 3.543, 8.609], [0.93, 2.433, 7.929], [7.031, 4.18, 6.636], [7.967, 9.033, 2.115], [7.101, 10.61, 9.059]]}}, "run_times": ["melt and quench on the learned potential PET-MAD-S 1.6 (with VASP's single points, to correct its pressure), 6 runs (98 to 102 atoms): 8,943 to 10,201 s each on 4 vCPUs (AMD EPYC).", "r²SCAN+rVV10 relaxation in VASP, 6 runs (98 to 102 atoms): 450 to 1,408 s each on 16 vCPUs (AMD EPYC).", "r²SCAN response to a field in VASP, 4 runs (98 to 102 atoms): 1,976 to 4,496 s each on 16 vCPUs (AMD EPYC, Intel Xeon).", "r²SCAN response to a field in VASP (again, by damped steps, as the Born charges had missed their sum rule), 3 runs (102 atoms): 3,196 to 7,719 s each on 16 vCPUs (AMD EPYC, Intel Xeon).", "r²SCAN+rVV10 force constants in VASP, 4 runs (98 to 102 atoms): 721 to 1,144 s each on 16 vCPUs (AMD EPYC).", "r²SCAN+rVV10 elastic constants in VASP, 5 runs (102 atoms): 966 to 1,979 s each on 16 vCPUs (AMD EPYC, Intel Xeon).", "HSE06 levels in VASP, 4 runs (98 to 102 atoms): 207 to 313 s each on 16 vCPUs (AMD EPYC, Intel Xeon).", "r²SCAN optical spectrum in VASP, 4 runs (98 to 102 atoms): 556 to 1,155 s each on 16 vCPUs (AMD EPYC, Intel Xeon).", "r²SCAN+rVV10 elastic constants in VASP, with no result: 1,213 s on 16 vCPUs (AMD EPYC)."]}